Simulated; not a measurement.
{"formula": "Y3Mg3AgZn2", "space_group": "P-62m", "property": "orbital make-up of the electronic states", "method": {"name": "r²SCAN, with Löwdin's projections of the states", "program": "our DFT code", "known_error": "In our tests on 61 crystals, our DFT code and VASP agreed within 0.05 eV on a centre and 1 point on a share nine times in ten, but another choice of orbitals often changes a share by 10 to 60% of itself, and typically moves a centre by 0.1 eV, or by 0.3 for an early metal's d and 0.7 for a metal's p."}, "notes": ["Our DFT code projects the states on free atoms' orbitals, made orthogonal by Löwdin's method, and our own script averages over energy, so counts and shares are approximate.", "A shell's centre is the mean energy of the middle 80% of its filled states, over all its element's atoms, and its marks are the means around their 10% and 90% points. Its count includes its share of the bonds, so a formally empty shell has one too.", "In our tests against measurement (in arXiv:1505.05245 and arXiv:2007.11150), r²SCAN put the d states of Zn and Cd 1.6 to 3.2 eV too high.", "Energies are from the Fermi level, and states are counted down to −12 eV, or −17 for Y 4d and Zn 3d. A shell may have gaps between its marks, so its centre is a mean and needn't be a level. Weight in a distant band can pull a mark far out, and the centre too.", "Densities of states are of both spins, and are converged to about 5%, except beside narrow peaks and in dips. Those at the Fermi level are averaged over about 0.1 eV, so beside a steep edge they take in its tail.", "The rest of the states lies in shells that aren't named, such as most elements' outer s, or in no orbital, as between the atoms. Most metals' empty p shells aren't projected on, so their neighbours' counts and shares take in part of that weight.", "The d shell of Y is wide enough to take in part of the neighbours' states, so its weight in the filled states and at the Fermi level can be too high."], "structure": {"cell": {"a": 7.586, "c": 4.143}, "sites": [["Y", "3f", 0.4145, 0, 0], ["Mg", "3g", 0.7525, 0, 0.5], ["Ag", "1a", 0, 0, 0], ["Zn", "2d", "1/3", "2/3", 0.5]], "relaxed_in": "r²SCAN", "starting_structure": "a calculated one from the Open Quantum Materials Database"}, "values": {"filled_shells": {"Y 4d": {"electrons_per_atom": 2.5, "centre_eV": -1.35, "lower_mark_eV": -4.3, "upper_mark_eV": -0.1}, "Ag 4d": {"electrons_per_atom": 9.8, "centre_eV": -5.36, "lower_mark_eV": -5.6, "upper_mark_eV": -5.1}, "Zn 3d": {"electrons_per_atom": 9.9, "centre_eV": -7.07, "lower_mark_eV": -7.1, "upper_mark_eV": -7.0}}, "states_at_the_fermi_level_per_eV_per_atom": 0.78, "mean_states_per_eV_per_atom_in_ranges_from_the_fermi_level": {"−1.5 to 0 eV": 0.64, "−0.3 to 0 eV": 0.93, "0 to 0.3 eV": 0.65, "0 to 1.5 eV": 0.62}, "shares_at_the_fermi_level_percent": {"Y 4d": 67, "the rest": 33}, "states_at_the_fermi_level_per_eV_per_atom_of_its_element": {"Y 4d": 1.56, "Ag 4d": 0.028, "Zn 3d": 0.014}}, "ground_state": {"method": "r²SCAN", "program": "our DFT code", "energy_above_hull_meV_per_atom": 0, "magnetic_order": "none"}, "notes_on_the_results": {"notes": ["Within 1.5 eV of the Fermi level the density of states, per eV and atom and averaged over about 0.1 eV, is highest (1.17) at +1.40 eV. Within 1.5 eV of the Fermi level it is lowest (0.24) at the lower end of that range."]}, "run_times": {"this_property": ["Our DFT code, r²SCAN single point with density of states (9 atoms, 324 k-points, 1,600-point k-mesh for the density of states): 24 s on 16 vCPUs (AMD EPYC)."]}}